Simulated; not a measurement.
{"series": "Core levels of the products of the adsorption of Cl2 on Si(100)", "what_changes": "how the surface is ended", "about": "These values are gathered from the members' own records, and the series may have further members that aren't given here. A pair of members is compared in the methods that have both. The methods disagree on it if two put it in opposite orders, each by more than any stated margin, and it's otherwise too close to tell if one is within that margin. Signs are counted likewise. A percentage is null where the mean size is within the margin. Agreement between methods doesn't show that they're right.", "quantities": [{"quantity": "Cl 2p3/2 binding energy from the clean face's vacuum level, in eV", "methods_and_checks": ["Plane-wave PAW DFT in VASP 6.6.1, as the difference of total energies with and without a core hole, corrected on a surface for the hole's periodic images. Each functional takes the same structure, which r²SCAN+rVV10 in our DFT code relaxed, mostly from a learned potential's proposal. Each element's binding energies are tied to one measured line, so the functionals' agreement on their size shows little, and it's their changes between members that test them. The runs have a frozen core, and on our test molecules r²SCAN's 2p shifts of Al, Si, P and S were on average 6 to 7% larger than all-electron PySCF's, by up to 0.6 eV, and some metals' were off by as large a share or more. A small shift whose initial- and final-state parts nearly cancel can be off by a larger one. A member with unlike atoms of an element gives the sort that its note names. Unless the quantity names an element, that atom can be of another element from one member to the next, as the one that binds comes first. Outside metals each face has its own zero, its vacuum level, so a change of binding energy between faces includes that of their potentials, and spectra wouldn't show it as it stands. Members can differ in their site and coverage, and their own records have the known errors."], "members": [{"member": "bare Si(100), with buckled dimers (p(2×2))", "note": "2p3/2 of Cl, bonded to Si of the surface", "r²SCAN": 203.97, "HSE06": 203.91, "PBEsol": 203.92}, {"member": "Si(100)-(2×1), with one Cl on each dimer atom", "note": "2p3/2 of Cl, bonded to Si of the surface; the mean of 1 at 204.41 and 1 at 204.94 in r²SCAN", "r²SCAN": 204.67, "HSE06": 204.69, "PBEsol": 204.6}, {"member": "Si(100)-(2×1), with one F on each dimer atom", "note": "2p3/2 of Cl, bonded to Si of the surface", "r²SCAN": 205.41, "HSE06": 205.45, "PBEsol": 205.35}, {"member": "Si(100)-(2×1), with one H on each dimer atom", "note": "2p3/2 of Cl, bonded to Si of the surface", "r²SCAN": 203.91, "HSE06": 203.86, "PBEsol": 203.86}, {"member": "Si(100)-(2×1), with one NH₂ and one H on each dimer, and every NH₂ on the same side of the row", "note": "2p3/2 of Cl, bonded to Si of the surface", "r²SCAN": 203.39, "HSE06": 203.37, "PBEsol": 203.34}, {"member": "Si(100)-(2×1), with one OH and one H on each dimer, and every OH on the same side of the row", "note": "2p3/2 of Cl, bonded to Si of the surface", "r²SCAN": 203.8, "HSE06": 203.79, "PBEsol": 203.74}], "agreement": {"margin": 0.1, "all methods": {"on_each_member's_sign": {"agree": 6, "disagree": 0}, "on_each_pair's_order": {"agree": 13, "disagree": 0, "too_close_to_tell": 2}}, "HSE06 against r²SCAN": {"on_each_member's_sign": {"agree": 6, "disagree": 0}, "on_each_pair's_order": {"agree": 13, "disagree": 0, "too_close_to_tell": 2}, "mean_difference": -0.0133, "mean_absolute_difference_as_percent_of_the_mean_size": 0.0, "mean_absolute_difference_in_changes_between_members_as_percent_of_their_mean_size": 5.6}, "PBEsol against r²SCAN": {"on_each_member's_sign": {"agree": 6, "disagree": 0}, "on_each_pair's_order": {"agree": 14, "disagree": 0, "too_close_to_tell": 1}, "mean_difference": -0.0567, "mean_absolute_difference_as_percent_of_the_mean_size": 0.0, "mean_absolute_difference_in_changes_between_members_as_percent_of_their_mean_size": 1.1}}}, {"quantity": "shift from free Cl2's Cl bonded to Cl, in eV", "methods_and_checks": ["Plane-wave PAW DFT in VASP 6.6.1, as the difference of total energies with and without a core hole, corrected on a surface for the hole's periodic images. Each functional takes the same structure, which r²SCAN+rVV10 in our DFT code relaxed, mostly from a learned potential's proposal. Each element's binding energies are tied to one measured line, so the functionals' agreement on their size shows little, and it's their changes between members that test them. The runs have a frozen core, and on our test molecules r²SCAN's 2p shifts of Al, Si, P and S were on average 6 to 7% larger than all-electron PySCF's, by up to 0.6 eV, and some metals' were off by as large a share or more. A small shift whose initial- and final-state parts nearly cancel can be off by a larger one. A member with unlike atoms of an element gives the sort that its note names. Unless the quantity names an element, that atom can be of another element from one member to the next, as the one that binds comes first. Outside metals each face has its own zero, its vacuum level, so a change of binding energy between faces includes that of their potentials, and spectra wouldn't show it as it stands. Members can differ in their site and coverage, and their own records have the known errors."], "members": [{"member": "bare Si(100), with buckled dimers (p(2×2))", "note": "2p3/2 of Cl, bonded to Si of the surface; counted from free Cl2's Cl bonded to Cl", "r²SCAN": -3.95, "HSE06": -3.98, "PBEsol": -3.99}, {"member": "Si(100)-(2×1), with one Cl on each dimer atom", "note": "2p3/2 of Cl, bonded to Si of the surface; the mean of 1 at -3.51 and 1 at -2.98 in r²SCAN; counted from free Cl2's Cl bonded to Cl", "r²SCAN": -3.25, "HSE06": -3.2, "PBEsol": -3.31}, {"member": "Si(100)-(2×1), with one F on each dimer atom", "note": "2p3/2 of Cl, bonded to Si of the surface; counted from free Cl2's Cl bonded to Cl", "r²SCAN": -2.51, "HSE06": -2.45, "PBEsol": -2.56}, {"member": "Si(100)-(2×1), with one H on each dimer atom", "note": "2p3/2 of Cl, bonded to Si of the surface; counted from free Cl2's Cl bonded to Cl", "r²SCAN": -4.01, "HSE06": -4.04, "PBEsol": -4.05}, {"member": "Si(100)-(2×1), with one NH₂ and one H on each dimer, and every NH₂ on the same side of the row", "note": "2p3/2 of Cl, bonded to Si of the surface; counted from free Cl2's Cl bonded to Cl", "r²SCAN": -4.53, "HSE06": -4.52, "PBEsol": -4.57}, {"member": "Si(100)-(2×1), with one OH and one H on each dimer, and every OH on the same side of the row", "note": "2p3/2 of Cl, bonded to Si of the surface; counted from free Cl2's Cl bonded to Cl", "r²SCAN": -4.12, "HSE06": -4.11, "PBEsol": -4.17}], "agreement": {"margin": 0.1, "all methods": {"on_each_member's_sign": {"agree": 6, "disagree": 0}, "on_each_pair's_order": {"agree": 13, "disagree": 0, "too_close_to_tell": 2}}, "HSE06 against r²SCAN": {"on_each_member's_sign": {"agree": 6, "disagree": 0}, "on_each_pair's_order": {"agree": 13, "disagree": 0, "too_close_to_tell": 2}, "mean_difference": 0.0117, "mean_absolute_difference_as_percent_of_the_mean_size": 0.8, "mean_absolute_difference_in_changes_between_members_as_percent_of_their_mean_size": 5.4}, "PBEsol against r²SCAN": {"on_each_member's_sign": {"agree": 6, "disagree": 0}, "on_each_pair's_order": {"agree": 14, "disagree": 0, "too_close_to_tell": 1}, "mean_difference": -0.0467, "mean_absolute_difference_as_percent_of_the_mean_size": 1.3, "mean_absolute_difference_in_changes_between_members_as_percent_of_their_mean_size": 1.1}}}, {"quantity": "shift from the substrate's own line, of a surface atom that the species has changed, in eV", "methods_and_checks": ["Plane-wave PAW DFT in VASP 6.6.1, as the difference of total energies with and without a core hole, corrected on a surface for the hole's periodic images. Each functional takes the same structure, which r²SCAN+rVV10 in our DFT code relaxed, mostly from a learned potential's proposal. Each element's binding energies are tied to one measured line, so the functionals' agreement on their size shows little, and it's their changes between members that test them. The runs have a frozen core, and on our test molecules r²SCAN's 2p shifts of Al, Si, P and S were on average 6 to 7% larger than all-electron PySCF's, by up to 0.6 eV, and some metals' were off by as large a share or more. A small shift whose initial- and final-state parts nearly cancel can be off by a larger one. A member with unlike atoms of an element gives the sort that its note names. Unless the quantity names an element, that atom can be of another element from one member to the next, as the one that binds comes first. Outside metals each face has its own zero, its vacuum level, so a change of binding energy between faces includes that of their potentials, and spectra wouldn't show it as it stands. Members can differ in their site and coverage, and their own records have the known errors."], "members": [{"member": "bare Si(100), with buckled dimers (p(2×2))", "note": "2p3/2 of surface Si bonded to 3 Si, and to Cl of the species", "r²SCAN": 0.78, "HSE06": 0.79, "PBEsol": 0.71}, {"member": "Si(100)-(2×1), with one Cl on each dimer atom", "note": "2p3/2 of surface Si bonded to Cl and 2 Si, and to Cl of the species; the mean of 1 at 1.72 and 1 at 2.04 in r²SCAN", "r²SCAN": 1.88, "HSE06": 1.92, "PBEsol": 1.69}, {"member": "Si(100)-(2×1), with one F on each dimer atom", "note": "2p3/2 of surface Si bonded to F and 2 Si, and to Cl of the species", "r²SCAN": 2.0, "HSE06": 1.98, "PBEsol": 1.79}, {"member": "Si(100)-(2×1), with one H on each dimer atom", "note": "2p3/2 of surface Si bonded to H and 2 Si, and to Cl of the species", "r²SCAN": 1.09, "HSE06": 1.07, "PBEsol": 0.94}, {"member": "Si(100)-(2×1), with one NH₂ and one H on each dimer, and every NH₂ on the same side of the row", "note": "2p3/2 of surface Si bonded to 3 Si, and to Cl of the species", "r²SCAN": 0.86, "HSE06": 0.87, "PBEsol": 0.77}, {"member": "Si(100)-(2×1), with one OH and one H on each dimer, and every OH on the same side of the row", "note": "2p3/2 of surface Si bonded to O and 2 Si, and to Cl of the species", "r²SCAN": 1.85, "HSE06": 1.84, "PBEsol": 1.65}], "agreement": {"margin": 0.1, "all methods": {"on_each_member's_sign": {"agree": 6, "disagree": 0}, "on_each_pair's_order": {"agree": 12, "disagree": 0, "too_close_to_tell": 3}}, "HSE06 against r²SCAN": {"on_each_member's_sign": {"agree": 6, "disagree": 0}, "on_each_pair's_order": {"agree": 12, "disagree": 0, "too_close_to_tell": 3}, "mean_difference": 0.00167, "mean_absolute_difference_as_percent_of_the_mean_size": 1.3, "mean_absolute_difference_in_changes_between_members_as_percent_of_their_mean_size": 4.1}, "PBEsol against r²SCAN": {"on_each_member's_sign": {"agree": 6, "disagree": 0}, "on_each_pair's_order": {"agree": 12, "disagree": 0, "too_close_to_tell": 3}, "mean_difference": -0.152, "mean_absolute_difference_as_percent_of_the_mean_size": 10.8, "mean_absolute_difference_in_changes_between_members_as_percent_of_their_mean_size": 10.8}}}]}